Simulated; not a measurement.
{"material": "amorphous Si₀.₉Hf₀.₁O₁.₄₅N₀.₃₆ on 4H-SiC", "family": "amorphous insulators on GaN and silicon carbide", "design": {"channel": "4H-SiC", "host": "Si", "guest": "Hf", "share": 0.1, "nitrogen": 0.2}, "what": "one cell of amorphous Si₀.₉Hf₀.₁O₁.₄₅N₀.₃₆", "formula": "Hf4N14O59Si36", "method": "Quenched from the melt with the learned potential PET-MAD, which also gave the vibrations, and relaxed with its cell in r²SCAN (our DFT code). The gap with vibrations is from one snapshot, so its difference from the gap at rest is noisy. A gap is at Γ. It passes over one filled level for every 20 anions, and up to as many empty ones that are spread over fewer than ten atoms. The optical permittivity is from r²SCAN in VASP.", "check_against_measurements": {"summary": "Barriers for holes were compared with 18 photoemission values from three groups, mostly of simple oxides on GaN. A change of insulator within one group's values was 0.63 eV off, against 1.03 eV for predicting no change, but among the metal oxides alone it was hardly better than predicting no change. Barriers for electrons failed the same check (1.6 eV off, no better than no change), and oxynitrides, the interface's own dipole and the other properties are unchecked.", "properties": {"barrier for holes": {"bar": "missed, with an error in a change of 0.63 eV, where 0.5 was allowed and predicting no change gives 1.03", "least_change_taken_as_resolved": "0.65 eV"}}, "failed": {"barrier for electrons": "an error in a change of 1.63 eV, against a bar of 0.50 and 1.60 for predicting no change"}}, "known_limit": "Against 12 measured cases on GaN and SiC, ten of this method's conduction edges were within about 0.8 eV, as often high as low. MgO's was about 3 eV too low, and that of an oxide of Al and Ti 1.5 eV too high. So a change in the barrier for electrons between insulators was no better than predicting none.", "caveats": ["By our own rule, a cell is partly crystallised if its cations' strongest Bragg peak is over half a perfect crystal's. Glassy ones have 0.15 to 0.4 of it, and some lie between.", "The hybrid's gaps of these glasses can miss those of real films by about 2 eV either way. Silica's is 9.9 eV against a measured 8.9 (Afanas'ev and Stesmans, 2000), and MgO's barriers on GaN are 2.3 eV for holes and 0.1 for electrons, against a measured 1.2 and 2.8 (Supardan and colleagues, 2019)."], "quench_ps": 13.8, "partly_crystallised": false, "density_g_cm3": 2.924, "optical_permittivity_zz": 2.491, "gap_ev": {"r2scan": 5.29, "hse06": 5.665, "dielectric_dependent_pbe0": 7.781, "dielectric_dependent_pbe0_with_vibrations": 7.831}, "cations": {"Hf": {"anions_around": 5.25, "median_bond_angstrom": 1.992}, "Si": {"anions_around": 3.972, "median_bond_angstrom": 1.638}}, "largest_force_left_ev_angstrom": 0.059, "structure_from_learned_potential": {"lattice_angstrom": [[11.806, 0.0, 0.0], [0.0, 11.806, 0.0], [0.0, 0.0, 11.806]], "sites_fractional": [["O", 0.0932, 0.9845, 0.6252], ["O", 0.5329, 0.6237, 0.3767], ["O", 0.6962, 0.0692, 0.189], ["Si", 0.1095, 0.2846, 0.7122], ["O", 0.3152, 0.2019, 0.0298], ["Si", 0.3092, 0.3339, 0.725], ["Si", 0.3623, 0.9371, 0.9829], ["O", 0.5333, 0.8224, 0.4765], ["Si", 0.3431, 0.3395, 0.3725], ["O", 0.0779, 0.8144, 0.0941], ["O", 0.3002, 0.6387, 0.841], ["O", 0.6329, 0.3628, 0.8576], ["N", 0.6737, 0.2926, 0.2282], ["N", 0.5055, 0.5445, 0.788], ["O", 0.0552, 0.4084, 0.6808], ["Si", 0.5792, 0.3906, 0.2822], ["Si", 0.4196, 0.8922, 0.7566], ["Si", 0.7423, 0.7744, 0.0032], ["O", 0.8662, 0.0323, 0.7816], ["Si", 0.1644, 0.407, 0.1882], ["O", 0.5895, 0.5026, 0.2047], ["Si", 0.8051, 0.1829, 0.9823], ["Si", 0.2592, 0.1614, 0.5262], ["Si", 0.4975, 0.7198, 0.0432], ["O", 0.9142, 0.0635, 0.5048], ["N", 0.0077, 0.1854, 0.6797], ["O", 0.7806, 0.1749, 0.642], ["O", 0.7987, 0.5048, 0.821], ["Si", 0.3657, 0.1294, 0.136], ["O", 0.89, 0.2058, 0.0907], ["N", 0.4221, 0.9767, 0.8651], ["O", 0.0229, 0.5373, 0.4397], ["Hf", 0.8718, 0.4062, 0.1789], ["O", 0.2983, 0.4663, 0.6744], ["N", 0.835, 0.251, 0.8578], ["O", 0.1112, 0.713, 0.3398], ["Si", 0.7848, 0.9881, 0.127], ["O", 0.7223, 0.6594, 0.2778], ["Si", 0.7667, 0.3886, 0.8873], ["N", 0.0324, 0.3529, 0.1685], ["O", 0.4424, 0.5992, 0.0122], ["Hf", 0.0473, 0.5571, 0.6063], ["N", 0.4375, 0.6325, 0.5779], ["O", 0.9054, 0.9778, 0.1825], ["O", 0.189, 0.8333, 0.5079], ["Si", 0.8419, 0.6739, 0.2149], ["Si", 0.1601, 0.0936, 0.3107], ["Si", 0.5799, 0.9233, 0.5544], ["Hf", 0.0249, 0.872, 0.2365], ["N", 0.2802, 0.8479, 0.7138], ["O", 0.0046, 0.9429, 0.9288], ["O", 0.6742, 0.1987, 0.0192], ["Si", 0.2152, 0.7315, 0.7816], ["O", 0.7978, 0.4052, 0.0195], ["Si", 0.3317, 0.5341, 0.5602], ["Si", 0.462, 0.7074, 0.4551], ["O", 0.907, 0.6376, 0.6489], ["N", 0.207, 0.3074, 0.831], ["O", 0.0651, 0.1361, 0.2197], ["O", 0.2222, 0.9453, 0.9845], ["O", 0.0984, 0.2103, 0.0033], ["O", 0.1333, 0.6647, 0.6978], ["O", 0.2333, 0.3419, 0.2901], ["O", 0.2187, 0.6063, 0.5113], ["Si", 0.6273, 0.1825, 0.1492], ["Si", 0.7381, 0.2943, 0.3633], ["O", 0.144, 0.9581, 0.3142], ["O", 0.5312, 0.7198, 0.1757], ["O", 0.4928, 0.1783, 0.1612], ["O", 0.3511, 0.4443, 0.4601], ["O", 0.3992, 0.4196, 0.9065], ["Si", 0.5931, 0.6297, 0.2559], ["O", 0.4914, 0.9509, 0.6502], ["Si", 0.5228, 0.6537, 0.6975], ["O", 0.2978, 0.0326, 0.5666], ["Si", 0.2159, 0.7249, 0.4333], ["O", 0.4463, 0.3119, 0.7322], ["O", 0.3935, 0.0028, 0.0995], ["Si", 0.8742, 0.1666, 0.7413], ["O", 0.7354, 0.177, 0.4284], ["O", 0.8169, 0.685, 0.0776], ["O", 0.8601, 0.3449, 0.3373], ["O", 0.4499, 0.354, 0.2902], ["Si", 0.217, 0.9252, 0.6068], ["O", 0.132, 0.769, 0.8833], ["N", 0.6992, 0.9786, 0.5336], ["Si", 0.5094, 0.4022, 0.8176], ["N", 0.9301, 0.5627, 0.23], ["Si", 0.0269, 0.2194, 0.1195], ["O", 0.7195, 0.8751, 0.0938], ["O", 0.1535, 0.5331, 0.2398], ["O", 0.2211, 0.3938, 0.0626], ["O", 0.8126, 0.0357, 0.9867], ["O", 0.6572, 0.6704, 0.6693], ["Si", 0.3996, 0.5597, 0.8896], ["Si", 0.1123, 0.8682, 0.9731], ["Si", 0.7786, 0.0926, 0.5285], ["Si", 0.036, 0.0934, 0.5597], ["O", 0.3443, 0.7339, 0.3873], ["Hf", 0.7943, 0.6607, 0.7606], ["O", 0.8997, 0.7755, 0.2827], ["N", 0.1341, 0.1389, 0.4526], ["O", 0.2822, 0.1246, 0.2483], ["O", 0.3997, 0.8078, 0.0182], ["O", 0.3521, 0.2222, 0.4446], ["O", 0.4848, 0.7676, 0.7634], ["Si", 0.8765, 0.9436, 0.8844], ["Si", 0.2163, 0.2825, 0.9758], ["O", 0.6178, 0.7262, 0.9716], ["N", 0.8106, 0.814, 0.8796], ["Si", 0.0476, 0.5828, 0.3138], ["N", 0.2305, 0.2537, 0.6322], ["O", 0.6449, 0.3911, 0.4058]]}, "structure_after_r2scan": {"lattice_angstrom": [[11.73, 0.024, -0.092], [0.024, 12.047, 0.115], [-0.092, 0.115, 11.516]], "sites_fractional": [["O", 0.0918, 0.9731, 0.623], ["O", 0.5822, 0.6519, 0.3907], ["O", 0.6969, 0.0744, 0.1877], ["Si", 0.1083, 0.2846, 0.7115], ["O", 0.3075, 0.1895, 0.0253], ["Si", 0.3077, 0.3371, 0.7258], ["Si", 0.3586, 0.9223, 0.9989], ["O", 0.5247, 0.8324, 0.4903], ["Si", 0.3368, 0.3308, 0.3792], ["O", 0.0627, 0.8147, 0.0937], ["O", 0.3016, 0.6404, 0.8538], ["O", 0.6363, 0.368, 0.8545], ["N", 0.6574, 0.2958, 0.2218], ["N", 0.5066, 0.546, 0.7909], ["O", 0.0517, 0.4055, 0.675], ["Si", 0.5574, 0.3801, 0.2838], ["Si", 0.423, 0.8857, 0.7664], ["Si", 0.7362, 0.7881, 0.994], ["O", 0.8581, 0.0416, 0.7739], ["Si", 0.1635, 0.4035, 0.1954], ["O", 0.544, 0.5029, 0.2291], ["Si", 0.8016, 0.1859, 0.9793], ["Si", 0.2585, 0.1578, 0.5338], ["Si", 0.503, 0.7196, 0.0507], ["O", 0.9118, 0.0594, 0.5094], ["N", 0.0105, 0.1824, 0.6815], ["O", 0.7812, 0.1882, 0.6308], ["O", 0.8054, 0.5073, 0.8154], ["Si", 0.3579, 0.1213, 0.1385], ["O", 0.8815, 0.2113, 0.093], ["N", 0.4325, 0.9547, 0.8851], ["O", 0.0306, 0.5434, 0.4312], ["Hf", 0.8715, 0.4302, 0.1787], ["O", 0.2968, 0.4671, 0.6701], ["N", 0.8358, 0.2569, 0.8545], ["O", 0.1238, 0.7171, 0.3311], ["Si", 0.7832, 0.9928, 0.1256], ["O", 0.7418, 0.5908, 0.2447], ["Si", 0.7707, 0.3932, 0.8832], ["N", 0.0272, 0.362, 0.1701], ["O", 0.455, 0.5988, 0.0201], ["Hf", 0.0541, 0.5552, 0.6022], ["N", 0.4474, 0.6274, 0.5722], ["O", 0.9037, 0.9768, 0.1861], ["O", 0.2118, 0.8342, 0.5003], ["Si", 0.8483, 0.6709, 0.202], ["Si", 0.151, 0.0946, 0.3134], ["Si", 0.5758, 0.9336, 0.5624], ["Hf", 0.0155, 0.8646, 0.2422], ["N", 0.2809, 0.8458, 0.7218], ["O", 0.0031, 0.944, 0.9178], ["O", 0.6691, 0.2004, 0.0114], ["Si", 0.2155, 0.7286, 0.7851], ["O", 0.7984, 0.4123, 0.0189], ["Si", 0.3402, 0.5322, 0.5541], ["Si", 0.4787, 0.7117, 0.4544], ["O", 0.9162, 0.6387, 0.6452], ["N", 0.205, 0.3118, 0.8333], ["O", 0.0534, 0.1478, 0.2284], ["O", 0.219, 0.9296, 0.9814], ["O", 0.089, 0.2177, 0.0065], ["O", 0.1445, 0.6598, 0.6918], ["O", 0.2164, 0.3364, 0.3097], ["O", 0.23, 0.6069, 0.5005], ["Si", 0.6219, 0.1827, 0.1439], ["Si", 0.73, 0.2987, 0.3565], ["O", 0.1296, 0.9623, 0.3108], ["O", 0.5613, 0.7157, 0.1789], ["O", 0.4882, 0.1649, 0.1544], ["O", 0.3623, 0.4391, 0.4578], ["O", 0.4039, 0.4233, 0.915], ["Si", 0.6066, 0.6162, 0.2608], ["O", 0.4929, 0.9577, 0.665], ["Si", 0.5288, 0.652, 0.6972], ["O", 0.2977, 0.032, 0.5777], ["Si", 0.2333, 0.7264, 0.4257], ["O", 0.4456, 0.3171, 0.7358], ["O", 0.3761, 0.9929, 0.1159], ["Si", 0.8724, 0.174, 0.7364], ["O", 0.7462, 0.1782, 0.4114], ["O", 0.8145, 0.6973, 0.0658], ["O", 0.8446, 0.3664, 0.3355], ["O", 0.4321, 0.3308, 0.2816], ["Si", 0.2204, 0.9213, 0.6086], ["O", 0.1202, 0.762, 0.8798], ["N", 0.6909, 0.9927, 0.5313], ["Si", 0.5097, 0.4062, 0.8203], ["N", 0.9557, 0.579, 0.2079], ["Si", 0.0168, 0.2302, 0.1242], ["O", 0.716, 0.8847, 0.0876], ["O", 0.1721, 0.5304, 0.2391], ["O", 0.2267, 0.3813, 0.0731], ["O", 0.8146, 0.0422, 0.984], ["O", 0.6641, 0.6692, 0.6698], ["Si", 0.4049, 0.5609, 0.8973], ["Si", 0.1039, 0.862, 0.9686], ["Si", 0.7775, 0.0992, 0.5229], ["Si", 0.0353, 0.0874, 0.5644], ["O", 0.362, 0.7267, 0.3748], ["Hf", 0.8048, 0.6625, 0.7587], ["O", 0.8784, 0.7725, 0.2835], ["N", 0.1325, 0.1342, 0.4585], ["O", 0.2738, 0.1261, 0.252], ["O", 0.3938, 0.7976, 0.0485], ["O", 0.3541, 0.2162, 0.4536], ["O", 0.4878, 0.764, 0.7574], ["Si", 0.8722, 0.9506, 0.8763], ["Si", 0.2119, 0.2791, 0.9796], ["O", 0.6112, 0.7397, 0.964], ["N", 0.8059, 0.8247, 0.8691], ["Si", 0.0655, 0.5882, 0.3039], ["N", 0.2307, 0.2547, 0.6338], ["O", 0.6269, 0.3769, 0.41]]}, "run_times": ["r²SCAN and HSE06 on the channel's crystal in our DFT code (8 atoms): 8 s on 16 vCPUs (Intel Xeon).", "melt, quench and vibrations of the glass with PET-MAD, 6 runs (113 atoms): 2,670 to 3,103 s each on 4 vCPUs (AMD EPYC).", "r²SCAN relaxation of the glass in our DFT code, 6 runs (113 atoms): 217 to 506 s each on 16 vCPUs (Intel Xeon).", "levels of the glass in our DFT code, once with HSE06 and twice with dielectric-dependent PBE0, 6 runs (113 atoms): 261 to 676 s each on 16 vCPUs (Intel Xeon).", "melt and quench of the insulator on the channel with PET-MAD, 10 runs (289 atoms): 1,515 to 3,102 s each on 16 vCPUs (AMD EPYC).", "r²SCAN relaxation of the stack in our DFT code, 10 runs (385 atoms): 220 to 1,001 s each on 16 vCPUs (Intel Xeon)."]}